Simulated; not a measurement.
{"formula": "Ta6Mo5Co", "space_group": "Immm", "property": "electric field gradients and quadrupole couplings", "method": {"name": "r²SCAN", "program": "dft", "known_error": "In our tests on 74 crystals, none a known magnet or with a U, 83 quadrupole couplings lay typically 10% from the measured ones, but small ones can be far off, and in four salts with nearly degenerate d orbitals Fe's Mössbauer splittings were mostly 1.6 to 3 times too large."}, "notes": ["The gradients are for atoms at rest. Vzz is the tensor's principal value of largest size. A coupling is the size of eQVzz/h, for the isotope's tabulated quadrupole moment Q (Stone, IAEA, INDC(NDS)-0833, 2021). A site's number counts its element's sites in the structure's order.", "Spin–orbit coupling is left out, which can move the gradients at and beside Ta. In our tests it moved some heavy elements' by next to nothing, and Bi's in Bi₂Se₃ by over half.", "The gradients are those of the magnetic state, whose order, uneven filling of the orbitals or slight distortion can give a site a gradient or an asymmetry that the structure's symmetry forbids. Where it makes a site's atoms differ, the largest is given. An NQR line leaves out the hyperfine field of that order, which would split it.", "The remaining notes are on the crystal's structure and ground state.", "r²SCAN puts the magnetic metals Cr, Fe and Co too low in energy beside many of their compounds, so one that has been made can seem unstable, most of all where that element is among its competing phases.", "r²SCAN can give a metal moments that are too large, or that the real one lacks, and can choose the wrong order."], "caution": "Some of these results are doubtful; see the notes after them.", "values": {"sites": {"Ta1": {"Vzz_1e21_V_per_m2": 4.5, "asymmetry": 0.48, "isotope": "181Ta", "quadrupole_coupling_size_MHz": 345, "highest_NQR_line_MHz": 72.2}, "Ta2": {"Vzz_1e21_V_per_m2": -2.32, "asymmetry": 0.98, "isotope": "181Ta", "quadrupole_coupling_size_MHz": 178, "highest_NQR_line_MHz": 34.1}, "Mo1": {"Vzz_1e21_V_per_m2": 8.32, "asymmetry": 0.26, "isotope": "95Mo", "quadrupole_coupling_size_MHz": 4.43, "highest_NQR_line_MHz": 1.31}, "Mo2": {"Vzz_1e21_V_per_m2": -0.6, "asymmetry": 0.76, "isotope": "95Mo", "quadrupole_coupling_size_MHz": 0.319, "highest_NQR_line_MHz": 0.088}, "Mo3": {"Vzz_1e21_V_per_m2": -4.31, "asymmetry": 0.28, "isotope": "95Mo", "quadrupole_coupling_size_MHz": 2.29, "highest_NQR_line_MHz": 0.678}, "Co": {"Vzz_1e21_V_per_m2": 1.11, "asymmetry": 0.16, "Vzz_axis": "along b", "isotope": "59Co", "quadrupole_coupling_size_MHz": 11.3, "highest_NQR_line_MHz": 2.41}}}, "structure": {"cell": {"a": 4.509, "b": 6.386, "c": 13.577}, "sites": [["Ta", "4g", 0, 0.2507, 0], ["Ta", "8l", 0, 0.2498, 0.3342], ["Mo", "2b", 0, 0.5, 0.5], ["Mo", "4i", 0, 0, 0.1669], ["Mo", "4j", 0.5, 0, 0.3363], ["Co", "2c", 0.5, 0.5, 0]], "relaxed_in": "r²SCAN", "starting_structure": "a calculated one from the Alexandria database"}, "ground_state": {"method": "r²SCAN", "program": "dft", "energy_above_hull_meV_per_atom": 21, "magnetic_order": "antiferromagnetic"}, "notes_on_the_results": {"notes": ["By Löwdin's projections, Co's d orbitals hold 7.73 electrons, and dxy + dx²−y² − (dxz + dyz)/2 − dz² is +0.03, with z along the axis of Vzz. These counts move charge from anions to cations, so they compare only between sites with like neighbours, and to about 0.03 electron. A positive imbalance makes Vzz more positive, but uneven p orbitals, which aren't counted, often outweigh it.", "At Ta1, Ta2, Mo1, Mo2 and Mo3, a coarser mesh of k-points may change the gradient by up to a quarter, or by 0.04 × 10²¹ V/m² where it is small.", "Where the asymmetry is near 1, Vzz's sign and axis say little."]}, "run_times": {"this_property": ["r²SCAN single point with electric field gradients, 2 runs (24 atoms, spin-polarised): 96 s (240 k-points) and 2.6 min (480 k-points) on 16 vCPUs (AMD EPYC).", "r²SCAN single point (24 atoms, 240 k-points, spin-polarised): 2.1 min on 16 vCPUs (AMD EPYC).", "Together these used 1.7 vCPU-hours."]}}